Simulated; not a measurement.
{"formula": "K3Mg2CdH9", "space_group": "P-3m1", "property": "electric field gradients and quadrupole couplings", "method": {"name": "r²SCAN", "program": "dft", "known_error": "In our tests on 74 crystals, 83 quadrupole couplings of various elements lay typically 10% from the measured ones, and within 25% four times in five, though small ones can be far off."}, "notes": ["The gradients are for atoms at rest. Vzz is the tensor's principal value of largest size. A coupling is the size of eQVzz/h, for the isotope's tabulated quadrupole moment Q (Stone, IAEA, INDC(NDS)-0833, 2021). A site's number counts its element's sites in the structure's order.", "Our tests had no ²H.", "The remaining notes are on the crystal's structure and ground state.", "The gap in r²SCAN is typically 20 to 30% too narrow, by our tests."], "structure": {"cell": {"a": 5.697, "c": 6.979}, "sites": [["K", "1a", 0, 0, 0], ["K", "2d", "1/3", "2/3", 0.3363], ["Mg", "2d", "1/3", "2/3", 0.8386], ["Cd", "1b", 0, 0, 0.5], ["H", "3e", 0.5, 0, 0], ["H", "6i", 0.169, 0.831, 0.6704]], "relaxed_in": "r²SCAN", "starting_structure": "a calculated one from the Alexandria database"}, "values": {"sites": {"K1": {"Vzz_1e21_V_per_m2": -0.047, "asymmetry": 0.0, "isotope": "39K", "quadrupole_coupling_size_MHz": 0.069, "highest_NQR_line_MHz": 0.034}, "K2": {"Vzz_1e21_V_per_m2": 0.035, "asymmetry": 0.0, "isotope": "39K", "quadrupole_coupling_size_MHz": 0.051, "highest_NQR_line_MHz": 0.025}, "Mg": {"Vzz_1e21_V_per_m2": 0.031, "asymmetry": 0.0, "Vzz_axis": "along c", "isotope": "25Mg", "quadrupole_coupling_size_MHz": 0.151, "highest_NQR_line_MHz": 0.045}, "Cd": {"Vzz_1e21_V_per_m2": -0.37, "asymmetry": 0.0}, "H1": {"Vzz_1e21_V_per_m2": 0.54, "asymmetry": 0.01, "isotope": "2H", "quadrupole_coupling_size_MHz": 0.037, "highest_NQR_line_MHz": 0.028}, "H2": {"Vzz_1e21_V_per_m2": 0.47, "asymmetry": 0.01, "isotope": "2H", "quadrupole_coupling_size_MHz": 0.032, "highest_NQR_line_MHz": 0.024}}}, "ground_state": {"method": "r²SCAN", "program": "dft", "energy_above_hull_meV_per_atom": 28, "magnetic_order": "none"}, "run_times": {"this_property": ["r²SCAN single point with electric field gradients (15 atoms, 243 k-points): 13 s on 4 vCPUs (Intel Xeon)."]}}